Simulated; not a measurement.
{"formula": "ZrCuSi", "space_group": "I4/mmm", "property": "optical response and colour of a metal", "method": {"name": "r²SCAN", "program": "dft", "known_error": "In our tests on 21 metals, its reflectance near 633 nm missed the measured one by 4 percentage points in the median, but by 19 to 28 in copper, TiN and AuAl₂, and in an earlier test by 38 in VN."}, "notes": ["The spectrum is that of independent particles, without local fields or spin–orbit coupling. The free electrons' damping isn't calculated, but taken as 0.1 eV. The transitions between bands are smeared by 0.1 eV, and their lifetimes, which would smooth peaks and dips, are left out.", "A reflectance is a flat surface's at normal incidence, and the colour is that of its mirror reflection in daylight. They and ε are means over polarisations. The film is free-standing and has that mean ε, and the sunlight is AM1.5G. The sphere is far smaller than the wavelength, and a value for a range is a mean over photon energy.", "r²SCAN puts the filled d bands of Cu too high, so any transitions from them begin too low, in a true metal by some tenths of an eV.", "The lowest plasmon is taken as the first energy at which ε₁ rises through zero with an ε₂ under 2, or under 5 if that zero is sharp. The strongest peak of energy loss can lie far higher. Over 8 eV ε₁ often grazes zero, so the plasmon can be many eV wide, and another zero could have counted. Its energy hasn't been tested against measurement."], "caution": "The crystal's structure or ground state is in some doubt; see the notes after the results.", "structure": {"cell": {"a": 3.748, "c": 13.313}, "sites": [["Zr", "4e", 0, 0, 0.1704], ["Cu", "4c", 0, 0.5, 0], ["Si", "4e", 0, 0, 0.3794]], "relaxed_in": "r²SCAN", "starting_structure": "a calculated one from the Alexandria database"}, "values": {"unscreened_plasma_energy_of_free_electrons_eV": 4.19, "least_unscreened_plasma_energy_over_polarisations_eV": 3.99, "polarisation_of_plasmon_and_onset": "none, as they are those of the mean ε", "lowest_plasmon_eV": 17.63, "interband_onset_eV": null, "reflectance_percent": {"450 nm": 48, "550 nm": 49, "633 nm": 47, "650 nm": 47}, "permittivity_at_633_nm": {"ε1": 8.2, "ε2": 18}, "interband_ε2": {"0.5 eV": 33, "0.75 eV": 21, "1 eV": 15, "1.25 eV": 11, "1.5 eV": 15, "2 eV": 18, "3 eV": 14, "5 eV": 9.8}, "colour_CIELAB": {"L*": 75, "a*": -1, "b*": 1, "C*": 2}, "sunlight_absorbed_by_an_opaque_piece_percent": 50, "daylight_through_a_10_nm_film_percent": 23, "width_of_hyperbolic_range_eV": 0.0, "absorption_of_a_small_sphere_in_water_um2_per_um3": {"400 to 700 nm": 13, "700 to 1350 nm": 6.5}, "mean_interband_ε2_from_800_to_2500_nm": 17}, "ground_state": {"method": "r²SCAN", "program": "dft", "energy_above_hull_meV_per_atom": 5, "magnetic_order": "none"}, "notes_on_the_results": {"notes": ["The free electrons' plasma energy is 4.19 eV (4.3 across c and 4.0 along c). The mean ε₁ first rises through zero at 1.13 eV, but with an ε₂ of 14 that is too damped to count as a plasmon. The lowest zero that is sharp, or has little loss, is the plasmon at 17.63 eV.", "Up to 8 eV, the mean ε₂ of the transitions between bands has a local peak of 19 at 2.2 eV. It is already over 1 at 0.3 eV, the lowest energy that is looked at, so no onset is given. A clear window, in which it stays under 1 just above the plasmon, is looked for only where the plasmon lies under 5 eV.", "At 633 nm, depending on the polarisation, it reflects 48% across c and 45% along c, a contrast of 3 points.", "Between 0.5 and 5 eV, a small sphere of it in water absorbs with its most prominent peak at 1.08 eV, where its cross-section for each volume is 8.8 μm² per μm³ and ε is −0.56 + 9.9i for the polarisation that absorbs most. By 5 eV that cross-section has risen further, to 46. The sphere's plasmon needs ε₁ near −3.5 and a small ε₂.", "From 4.91 eV to 5.54 eV, ε₁ is negative for one polarisation and positive for another, and that is the widest of several such stretches. But to count as hyperbolic it has to be larger in size than ε₂ in both, and no such range is 0.05 eV wide. Within that stretch it comes nearest at 5.36 eV, where ε is −1.3 + 9.3i across c and 3.1 + 9.0i along c.", "The remaining notes are on the crystal's structure and ground state.", "The crystal lies 5 meV per atom above another structure of this formula, one from the Materials Project in space group Pnma."]}, "run_times": {"this_property": ["r²SCAN single point with independent-particle optics (6 atoms, 800 k-points, 400-point k-mesh for the optics, 75 bands, k·p interpolation between the k-points): 32 s on 4 vCPUs (AMD EPYC)."]}}